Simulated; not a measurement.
{"formula": "Ta5FeRu6", "space_group": "Immm", "property": "Mössbauer parameters", "of": {"nucleus": "99Ru"}, "method": {"name": "r²SCAN", "program": "dft", "known_error": "In our tests its isomer shifts missed 11 measured ones by 0.06 mm/s on average, of a range of 1.9."}, "notes": ["The parameters are for atoms at rest. Velocities are for the γ ray of 89.4 keV. The coupling is eQVzz, for the excited level's tabulated quadrupole moment Q of +231 mb (Stone, IAEA, INDC(NDS)-0833, 2021). A site's number counts its element's sites in the structure's order.", "The hyperfine field rests on the calculated magnetic order, leaves out its orbital and dipolar parts, which can be as large, and isn't given as a value. In our tests on two oxides, with parallel spins, it was 0.9 and 2.9 times the measured one.", "The isomer shift is against Ru metal, from the density at the nucleus by a straight line that is fitted to the measured shifts of 11 sites. Four of those are complex ions, which we calculated in salts of our own choice. We haven't compared this nucleus's calculated couplings with measured ones.", "Spin–orbit coupling is left out, which can move the gradients at and beside Ta. In our tests it moved some heavy elements' by next to nothing, and Bi's in Bi₂Se₃ by over half.", "The gradients are those of the magnetic state, whose order, uneven filling of the orbitals or slight distortion can give a site a gradient or an asymmetry that the structure's symmetry forbids.", "A range runs over a site's atoms, which the magnetic state makes differ.", "The remaining notes are on the crystal's structure and ground state.", "r²SCAN puts the magnetic metals Cr, Fe and Co too low in energy beside many of their compounds, so one that has been made can seem unstable, most of all where that element is among its competing phases.", "r²SCAN can give a metal moments that are too large, or that the real one lacks, and can choose the wrong order."], "values": {"sites": {"Ru1": {"isomer_shift_mm_per_s": -0.02, "quadrupole_coupling_mm_per_s": 0.13, "Vzz_1e21_V_per_m2": 1.66, "asymmetry": 0.35, "Vzz_axis": "along c", "contact_hyperfine_field_T": null}, "Ru2": {"isomer_shift_mm_per_s": -0.03, "quadrupole_coupling_mm_per_s": 0.25, "Vzz_1e21_V_per_m2": 3.23, "asymmetry": {"from": 0.58, "to": 0.63}, "Vzz_axis": "at 20° to its shortest bond (to Ta)", "contact_hyperfine_field_T": null}}, "mean_isomer_shift_mm_per_s": -0.03}, "structure": {"cell": {"a": 4.286, "b": 6.744, "c": 12.76}, "sites": [["Ta", "2a", 0, 0, 0], ["Ta", "4i", 0, 0, 0.3553], ["Ta", "4j", 0.5, 0, 0.1783], ["Fe", "2d", 0.5, 0, 0.5], ["Ru", "4h", 0, 0.2754, 0.5], ["Ru", "8l", 0, 0.2347, 0.1674]], "relaxed_in": "r²SCAN", "starting_structure": "a calculated one from the Alexandria database"}, "ground_state": {"method": "r²SCAN", "program": "dft", "energy_above_hull_meV_per_atom": 37, "magnetic_order": "antiferromagnetic"}, "notes_on_the_results": {"notes": ["At Ru1 the calculation gives a contact hyperfine field of size 12.4 T.", "At Ru2 the calculation gives a contact hyperfine field of size 5.5 to 6.9 T.", "By Löwdin's projections, Ru1's d orbitals hold 7.38 electrons, and dxy + dx²−y² − (dxz + dyz)/2 − dz² is +0.05, with z along the axis of Vzz; Ru2's d orbitals hold 7.36 electrons, and dxy + dx²−y² − (dxz + dyz)/2 − dz² is −0.01, with z along the axis of Vzz. These counts move charge from anions to cations, so they compare only between sites with like neighbours, and to about 0.03 electron. A positive imbalance makes Vzz more positive, but uneven p orbitals, which aren't counted, often outweigh it."]}, "run_times": {"this_property": ["r²SCAN single point with electric field gradients, 2 runs (24 atoms, spin-polarised): 98 s (288 k-points) and 2.5 min (540 k-points) on 16 vCPUs (AMD EPYC).", "r²SCAN single point (24 atoms, 288 k-points, spin-polarised): 1.8 min on 16 vCPUs (AMD EPYC).", "Together these used 95 vCPU-minutes."]}}